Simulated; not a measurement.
{"material": "monolayer PdS₂ on TaC(100)", "family": "contacts to monolayer semiconductors", "design": {"channel": "PdS2", "contact": "TaC", "face": null}, "system": "monolayer PdS₂ on TaC(100)", "channel": "PdS₂", "contact": "TaC", "contact_structure": "rock salt", "contact_face": "(100)", "method": "One unstrained sheet on a slab of the contact, relaxed in r²SCAN+rVV10 by our DFT code, with 0.1 eV of Gaussian smearing, from a structure that the learned potential PET-MAD had chosen and relaxed. The free sheet's HSE06 band edges, with spin–orbit shifts from r²SCAN in VASP, are placed by the electrostatic potential at the sheet's innermost atoms. The values are the cells' weighted mean.", "check_against_measurements": {"summary": "Against published spectra of 18 monolayers on clean conductors (such as those of Bruix et al.), hole barriers were 0.20 eV off (root mean square, and 0.64 at worst), and the change from one channel to another 0.13 eV off, while three monolayer transistors' electron barriers (Xing et al. and Liu et al.) were 0.16 to 0.63 eV under the calculated ones. The change from one contact to another is much less sure: in those spectra it was 0.23 eV off, no better than predicting no change (0.20), and in devices, mostly of thicker flakes that were calculated as one sheet, it was 0.34 eV off against 0.42, a gain that rests on one laboratory's series, with only 5 of 14 large calculated changes measured at half their size or more. One more measured contact gave no result, as its relaxation didn't settle. A later comparison, with one spectrum each of MoSSe, WSSe, PtTe₂, phosphorene, arsenene and PbI₂ (such as that of Sakano et al.), was worse: their hole barriers were 0.38 eV off (0.73 for phosphorene), and a change of channel 0.41 eV, against 0.73 for predicting none. Beyond those, only the dichalcogenides of Mo and W, PtSe₂, InSe and GaSe were compared. The other properties, the metallic compounds and most of the other contacts weren't.", "properties": {"electron barrier": {"bar": "missed, with an error of 0.23 eV in a change of contact in spectra, against 0.20 for predicting no change, though it met the bar in devices and, over all the spectra, for a change of channel", "least_change_taken_as_resolved": "0.45 eV"}, "hole barrier": {"bar": "missed, with an error of 0.23 eV in a change of contact in spectra, against 0.20 for predicting no change, though it met the bar in devices and, over all the spectra, for a change of channel", "least_change_taken_as_resolved": "0.45 eV"}}, "failed": {"a barrier's change between two contacts, against spectra": "an error in a change of 0.23 eV, against a bar of 0.40 and 0.20 for predicting no change, though it beat that against devices"}}, "limits": "This is an ideal, clean and static contact to an undoped sheet, unlike a metal that is evaporated straight onto one. The free sheet's edges are moved rigidly, which leaves out the contact's screening of the gap and the mixing of their states. Barriers read from transistors can be far lower. Only pure Fe, Co and Ni have spin, and no charge density wave is looked for, though a contact's free top layer can relax into one. The sheet can shift one thin slab's work function by up to about 0.3 eV.", "caution": "Some of these results are doubtful; see the notes after them.", "definitions": "The electron barrier is the sheet's conduction edge less the Fermi level, and the hole barrier the Fermi level less its valence edge. The spacing is between the two facing planes of atoms. The work of separation parts the two without letting either relax.", "free_sheet": {"structure": "pentagonal", "lattice_A": [5.407, 5.526], "ionisation_energy_eV": 6.224, "electron_affinity_eV": 3.987}, "values": {"electron_barrier_eV": 0.653, "hole_barrier_eV": 1.584, "work_function_of_slab_underside_eV": 3.654, "vacuum_level_change_on_adding_sheet_eV": 0.819, "rigid_work_of_separation_J_per_m2": 1.139, "spacing_between_outer_planes_A": 2.641}, "cells": [{"contact_thickness": "4 planes", "contact_strains": [0.0426, -0.0369], "area_A2": 179.28, "weight": 0.5, "values": {"electron_barrier_eV": 0.651, "hole_barrier_eV": 1.586, "work_function_of_slab_underside_eV": 3.636, "vacuum_level_change_on_adding_sheet_eV": 0.817, "rigid_work_of_separation_J_per_m2": 1.136, "spacing_between_outer_planes_A": 2.657}, "largest_force_eV_per_A": 0.03, "structure_from_learned_potential": {"cell_A": [[0.0, 11.052, 0.0], [-16.221, 0.0, 0.0], [0.0, 0.0, 24.974]], "symbols": ["S", "S", "Pd", "Pd", "S", "S", "S", "S", "Pd", "Pd", "S", "S", "S", "S", "Pd", "Pd", "S", "S", "S", "S", "Pd", "Pd", "S", "S", "S", "S", "Pd", "Pd", "S", "S", "S", "S", "Pd", "Pd", "S", "S", "Ta", "Ta", "Ta", "Ta", "Ta", "Ta", "Ta", "Ta", "Ta", "Ta", "Ta", "Ta", "Ta", "Ta", "Ta", "Ta", "Ta", "Ta", "C", "C", "C", "C", "C", "C", "C", "C", "C", "C", "C", "C", "C", "C", "C", "C", "C", "C", "Ta", "Ta", "Ta", "Ta", "Ta", "Ta", "Ta", "Ta", "Ta", "Ta", "Ta", "Ta", "Ta", "Ta", "Ta", "Ta", "Ta", "Ta", "C", "C", "C", "C", "C", "C", "C", "C", "C", "C", "C", "C", "C", "C", "C", "C", "C", "C", "Ta", "Ta", "Ta", "Ta", "Ta", "Ta", "Ta", "Ta", "Ta", "Ta", "Ta", "Ta", "Ta", "Ta", "Ta", "Ta", "Ta", "Ta", "C", "C", "C", "C", "C", "C", "C", "C", "C", "C", "C", "C", "C", "C", "C", "C", "C", "C", "Ta", "Ta", "Ta", "Ta", "Ta", "Ta", "Ta", "Ta", "Ta", "Ta", "Ta", "Ta", "Ta", "Ta", "Ta", "Ta", "Ta", "Ta", "C", "C", "C", "C", "C", "C", "C", "C", "C", "C", "C", "C", "C", "C", "C", "C", "C", "C"], "positions_A": [[-21.166, 6.789, 17.929], [-19.508, 9.545, 17.94], [-19.033, 7.352, 17.294], [-16.309, 10.142, 16.608], [-18.595, 10.593, 16.397], [-16.953, 7.86, 16.378], [-21.242, 12.302, 17.607], [-19.6, 14.996, 17.864], [-19.117, 12.862, 17.026], [-16.333, 15.73, 16.757], [-18.646, 16.269, 16.513], [-17.127, 13.609, 16.253], [-15.641, 6.78, 17.562], [-14.12, 9.694, 17.301], [-13.501, 7.541, 16.908], [-10.705, 10.254, 17.178], [-12.694, 10.85, 16.285], [-11.188, 8.074, 16.573], [-15.72, 12.317, 17.104], [-14.164, 15.139, 17.194], [-13.52, 13.0, 16.601], [-10.79, 15.819, 17.222], [-12.801, 16.529, 16.358], [-11.33, 13.738, 16.478], [-10.206, 6.901, 17.974], [-8.546, 9.635, 17.814], [-8.098, 7.454, 17.195], [-5.41, 10.141, 17.031], [-7.541, 10.716, 16.349], [-5.915, 7.93, 16.456], [-10.26, 12.439, 17.731], [-8.678, 15.082, 17.704], [-8.182, 12.942, 16.911], [-5.485, 15.712, 17.213], [-7.613, 16.394, 16.478], [-6.088, 13.674, 16.381], [-2.732, 9.25, 13.661], [-0.878, 6.816, 13.698], [-7.261, 9.843, 13.699], [-5.416, 7.379, 13.71], [-3.557, 4.934, 13.685], [-1.767, 2.444, 13.698], [0.033, -0.019, 13.63], [-11.76, 10.439, 13.695], [-9.952, 7.965, 13.676], [-8.117, 5.5, 13.707], [-6.244, 3.049, 13.696], [-4.496, 0.614, 13.629], [-14.408, 8.578, 13.627], [-12.647, 6.082, 13.715], [-10.786, 3.648, 13.668], [-9.018, 1.229, 13.633], [-15.344, 4.315, 13.633], [-13.55, 1.863, 13.64], [-15.724, 2.153, 13.752], [-14.017, 10.731, 13.742], [-4.014, 2.768, 13.815], [-2.237, 0.333, 13.74], [-0.446, 8.936, 13.742], [-14.88, 6.447, 13.83], [-13.07, 3.953, 13.77], [-8.56, 3.353, 13.822], [-6.744, 0.918, 13.764], [-4.952, 9.54, 13.812], [-3.153, 7.088, 13.835], [-1.32, 4.628, 13.767], [-11.261, 1.505, 13.757], [-9.5, 10.122, 13.808], [-7.692, 7.676, 13.822], [-5.827, 5.219, 13.822], [-12.205, 8.274, 13.787], [-10.366, 5.813, 13.843], [-2.253, 0.307, 11.483], [-0.451, 8.903, 11.483], [-6.759, 0.921, 11.483], [-4.956, 9.517, 11.483], [-3.154, 7.061, 11.483], [-1.352, 4.605, 11.483], [-15.77, 2.149, 11.483], [-11.265, 1.535, 11.483], [-9.462, 10.131, 11.483], [-7.66, 7.675, 11.483], [-5.858, 5.219, 11.483], [-4.055, 2.763, 11.483], [-13.968, 10.745, 11.483], [-12.166, 8.289, 11.483], [-10.363, 5.833, 11.483], [-8.561, 3.377, 11.483], [-14.869, 6.447, 11.483], [-13.067, 3.991, 11.483], [-15.32, 4.298, 11.572], [-13.518, 1.842, 11.572], [-3.605, 4.912, 11.572], [-1.802, 2.456, 11.572], [0.0, 11.052, 11.572], [-14.419, 8.596, 11.572], [-12.616, 6.14, 11.572], [-8.11, 5.526, 11.572], [-6.308, 3.07, 11.572], [-4.506, 0.614, 11.572], [-2.704, 9.21, 11.572], [-0.901, 6.754, 11.572], [-10.814, 3.684, 11.572], [-9.012, 1.228, 11.572], [-7.209, 9.824, 11.572], [-5.407, 7.368, 11.572], [-11.715, 10.438, 11.572], [-9.913, 7.982, 11.572], [-1.802, 2.456, 9.365], [-16.221, 0.0, 9.365], [-6.308, 3.07, 9.365], [-4.506, 0.614, 9.365], [-2.704, 9.21, 9.365], [-0.901, 6.754, 9.365], [-15.32, 4.298, 9.365], [-10.814, 3.684, 9.365], [-9.012, 1.228, 9.365], [-7.209, 9.824, 9.365], [-5.407, 7.368, 9.365], [-3.605, 4.912, 9.365], [-13.518, 1.842, 9.365], [-11.715, 10.438, 9.365], [-9.913, 7.982, 9.365], [-8.11, 5.526, 9.365], [-14.419, 8.596, 9.365], [-12.616, 6.14, 9.365], [-14.869, 6.447, 9.257], [-13.067, 3.991, 9.257], [-3.154, 7.061, 9.257], [-1.352, 4.605, 9.257], [-15.77, 2.149, 9.257], [-13.968, 10.745, 9.257], [-12.166, 8.289, 9.257], [-7.66, 7.675, 9.257], [-5.858, 5.219, 9.257], [-4.055, 2.763, 9.257], [-2.253, 0.307, 9.257], [-0.451, 8.903, 9.257], [-10.363, 5.833, 9.257], [-8.561, 3.377, 9.257], [-6.759, 0.921, 9.257], [-4.956, 9.517, 9.257], [-11.265, 1.535, 9.257], [-9.462, 10.131, 9.257], [-1.352, 4.605, 7.209], [-15.77, 2.149, 7.209], [-5.858, 5.219, 7.209], [-4.055, 2.763, 7.209], [-2.253, 0.307, 7.209], [-0.451, 8.903, 7.209], [-14.869, 6.447, 7.209], [-10.363, 5.833, 7.209], [-8.561, 3.377, 7.209], [-6.759, 0.921, 7.209], [-4.956, 9.517, 7.209], [-3.154, 7.061, 7.209], [-13.067, 3.991, 7.209], [-11.265, 1.535, 7.209], [-9.462, 10.131, 7.209], [-7.66, 7.675, 7.209], [-13.968, 10.745, 7.209], [-12.166, 8.289, 7.209], [-14.419, 8.596, 7.0], [-12.616, 6.14, 7.0], [-2.704, 9.21, 7.0], [-0.901, 6.754, 7.0], [-15.32, 4.298, 7.0], [-13.518, 1.842, 7.0], [-11.715, 10.438, 7.0], [-7.209, 9.824, 7.0], [-5.407, 7.368, 7.0], [-3.605, 4.912, 7.0], [-1.802, 2.456, 7.0], [-16.221, 0.0, 7.0], [-9.913, 7.982, 7.0], [-8.11, 5.526, 7.0], [-6.308, 3.07, 7.0], [-4.506, 0.614, 7.0], [-10.814, 3.684, 7.0], [-9.012, 1.228, 7.0]]}, "structure_after_dft": {"cell_A": [[0.0, 11.052, 0.0], [-16.221, 0.0, 0.0], [0.0, 0.0, 24.974]], "symbols": ["S", "S", "Pd", "Pd", "S", "S", "S", "S", "Pd", "Pd", "S", "S", "S", "S", "Pd", "Pd", "S", "S", "S", "S", "Pd", "Pd", "S", "S", "S", "S", "Pd", "Pd", "S", "S", "S", "S", "Pd", "Pd", "S", "S", "Ta", "Ta", "Ta", "Ta", "Ta", "Ta", "Ta", "Ta", "Ta", "Ta", "Ta", "Ta", "Ta", "Ta", "Ta", "Ta", "Ta", "Ta", "C", "C", "C", "C", "C", "C", "C", "C", "C", "C", "C", "C", "C", "C", "C", "C", "C", "C", "Ta", "Ta", "Ta", "Ta", "Ta", "Ta", "Ta", "Ta", "Ta", "Ta", "Ta", "Ta", "Ta", "Ta", "Ta", "Ta", "Ta", "Ta", "C", "C", "C", "C", "C", "C", "C", "C", "C", "C", "C", "C", "C", "C", "C", "C", "C", "C", "Ta", "Ta", "Ta", "Ta", "Ta", "Ta", "Ta", "Ta", "Ta", "Ta", "Ta", "Ta", "Ta", "Ta", "Ta", "Ta", "Ta", "Ta", "C", "C", "C", "C", "C", "C", "C", "C", "C", "C", "C", "C", "C", "C", "C", "C", "C", "C", "Ta", "Ta", "Ta", "Ta", "Ta", "Ta", "Ta", "Ta", "Ta", "Ta", "Ta", "Ta", "Ta", "Ta", "Ta", "Ta", "Ta", "Ta", "C", "C", "C", "C", "C", "C", "C", "C", "C", "C", "C", "C", "C", "C", "C", "C", "C", "C"], "positions_A": [[-21.34, 6.838, 18.006], [-19.604, 9.568, 17.946], [-19.205, 7.374, 17.255], [-16.452, 10.126, 16.538], [-18.781, 10.558, 16.298], [-17.08, 7.841, 16.366], [-21.415, 12.315, 17.732], [-19.762, 15.03, 17.861], [-19.311, 12.875, 17.023], [-16.597, 15.79, 16.707], [-18.937, 16.286, 16.43], [-17.302, 13.598, 16.274], [-15.798, 6.793, 17.6], [-14.267, 9.651, 17.275], [-13.654, 7.535, 16.82], [-10.786, 10.242, 17.089], [-12.84, 10.836, 16.34], [-11.24, 8.056, 16.503], [-15.899, 12.304, 17.01], [-14.46, 15.164, 16.329], [-13.653, 12.984, 16.493], [-10.883, 15.87, 17.29], [-12.851, 16.559, 16.24], [-11.454, 13.812, 16.496], [-10.321, 6.966, 18.025], [-8.623, 9.686, 17.802], [-8.201, 7.49, 17.179], [-5.515, 10.157, 17.06], [-7.613, 10.74, 16.303], [-6.006, 7.938, 16.459], [-10.36, 12.431, 17.662], [-8.764, 15.12, 17.736], [-8.282, 12.988, 16.872], [-5.649, 15.747, 17.238], [-7.744, 16.418, 16.467], [-6.159, 13.676, 16.404], [-2.727, 9.24, 13.675], [-0.887, 6.796, 13.703], [-7.245, 9.837, 13.688], [-5.421, 7.384, 13.706], [-3.578, 4.931, 13.71], [-1.78, 2.454, 13.698], [0.022, -0.01, 13.659], [-11.74, 10.437, 13.689], [-9.951, 7.972, 13.691], [-8.121, 5.501, 13.714], [-6.263, 3.05, 13.694], [-4.5, 0.615, 13.639], [-14.413, 8.586, 13.648], [-12.619, 6.118, 13.702], [-10.816, 3.649, 13.681], [-9.017, 1.228, 13.651], [-15.311, 4.313, 13.721], [-13.531, 1.838, 13.667], [-15.751, 2.149, 13.725], [-14.01, 10.738, 13.716], [-4.035, 2.766, 13.796], [-2.236, 0.328, 13.726], [-0.451, 8.927, 13.718], [-14.88, 6.454, 13.785], [-13.039, 3.966, 13.69], [-8.561, 3.36, 13.805], [-6.752, 0.916, 13.747], [-4.963, 9.534, 13.785], [-3.158, 7.081, 13.803], [-1.333, 4.615, 13.752], [-11.263, 1.507, 13.752], [-9.492, 10.124, 13.776], [-7.684, 7.676, 13.794], [-5.846, 5.219, 13.802], [-12.192, 8.291, 13.763], [-10.362, 5.82, 13.804], [-2.253, 0.307, 11.497], [-0.451, 8.903, 11.497], [-6.759, 0.921, 11.497], [-4.956, 9.517, 11.497], [-3.154, 7.061, 11.497], [-1.352, 4.605, 11.497], [-15.77, 2.149, 11.497], [-11.265, 1.535, 11.497], [-9.462, 10.131, 11.497], [-7.66, 7.675, 11.497], [-5.858, 5.219, 11.497], [-4.055, 2.763, 11.497], [-13.968, 10.745, 11.497], [-12.166, 8.289, 11.497], [-10.363, 5.833, 11.497], [-8.561, 3.377, 11.497], [-14.869, 6.447, 11.497], [-13.067, 3.991, 11.497], [-15.32, 4.298, 11.599], [-13.518, 1.842, 11.599], [-3.605, 4.912, 11.599], [-1.802, 2.456, 11.599], [0.0, 11.052, 11.599], [-14.419, 8.596, 11.599], [-12.616, 6.14, 11.599], [-8.11, 5.526, 11.599], [-6.308, 3.07, 11.599], [-4.506, 0.614, 11.599], [-2.704, 9.21, 11.599], [-0.901, 6.754, 11.599], [-10.814, 3.684, 11.599], [-9.012, 1.228, 11.599], [-7.209, 9.824, 11.599], [-5.407, 7.368, 11.599], [-11.715, 10.438, 11.599], [-9.913, 7.982, 11.599], [-1.802, 2.456, 9.399], [-16.221, 0.0, 9.399], [-6.308, 3.07, 9.399], [-4.506, 0.614, 9.399], [-2.704, 9.21, 9.399], [-0.901, 6.754, 9.399], [-15.32, 4.298, 9.399], [-10.814, 3.684, 9.399], [-9.012, 1.228, 9.399], [-7.209, 9.824, 9.399], [-5.407, 7.368, 9.399], [-3.605, 4.912, 9.399], [-13.518, 1.842, 9.399], [-11.715, 10.438, 9.399], [-9.913, 7.982, 9.399], [-8.11, 5.526, 9.399], [-14.419, 8.596, 9.399], [-12.616, 6.14, 9.399], [-14.869, 6.447, 9.271], [-13.067, 3.991, 9.271], [-3.154, 7.061, 9.271], [-1.352, 4.605, 9.271], [-15.77, 2.149, 9.271], [-13.968, 10.745, 9.271], [-12.166, 8.289, 9.271], [-7.66, 7.675, 9.271], [-5.858, 5.219, 9.271], [-4.055, 2.763, 9.271], [-2.253, 0.307, 9.271], [-0.451, 8.903, 9.271], [-10.363, 5.833, 9.271], [-8.561, 3.377, 9.271], [-6.759, 0.921, 9.271], [-4.956, 9.517, 9.271], [-11.265, 1.535, 9.271], [-9.462, 10.131, 9.271], [-1.352, 4.605, 7.233], [-15.77, 2.149, 7.233], [-5.858, 5.219, 7.233], [-4.055, 2.763, 7.233], [-2.253, 0.307, 7.233], [-0.451, 8.903, 7.233], [-14.869, 6.447, 7.233], [-10.363, 5.833, 7.233], [-8.561, 3.377, 7.233], [-6.759, 0.921, 7.233], [-4.956, 9.517, 7.233], [-3.154, 7.061, 7.233], [-13.067, 3.991, 7.233], [-11.265, 1.535, 7.233], [-9.462, 10.131, 7.233], [-7.66, 7.675, 7.233], [-13.968, 10.745, 7.233], [-12.166, 8.289, 7.233], [-14.419, 8.596, 7.055], [-12.616, 6.14, 7.055], [-2.704, 9.21, 7.055], [-0.901, 6.754, 7.055], [-15.32, 4.298, 7.055], [-13.518, 1.842, 7.055], [-11.715, 10.438, 7.055], [-7.209, 9.824, 7.055], [-5.407, 7.368, 7.055], [-3.605, 4.912, 7.055], [-1.802, 2.456, 7.055], [-16.221, 0.0, 7.055], [-9.913, 7.982, 7.055], [-8.11, 5.526, 7.055], [-6.308, 3.07, 7.055], [-4.506, 0.614, 7.055], [-10.814, 3.684, 7.055], [-9.012, 1.228, 7.055]]}}, {"contact_thickness": "5 planes", "contact_strains": [0.0426, -0.0369], "area_A2": 179.28, "weight": 0.5, "values": {"electron_barrier_eV": 0.655, "hole_barrier_eV": 1.582, "work_function_of_slab_underside_eV": 3.673, "vacuum_level_change_on_adding_sheet_eV": 0.822, "rigid_work_of_separation_J_per_m2": 1.141, "spacing_between_outer_planes_A": 2.624}, "largest_force_eV_per_A": 0.029, "structure_from_learned_potential": {"cell_A": [[0.0, 11.052, 0.0], [-16.221, 0.0, 0.0], [0.0, 0.0, 27.201]], "symbols": ["S", "S", "Pd", "Pd", "S", "S", "S", "S", "Pd", "Pd", "S", "S", "S", "S", "Pd", "Pd", "S", "S", "S", "S", "Pd", "Pd", "S", "S", "S", "S", "Pd", "Pd", "S", "S", "S", "S", "Pd", "Pd", "S", "S", "Ta", "Ta", "Ta", "Ta", "Ta", "Ta", "Ta", "Ta", "Ta", "Ta", "Ta", "Ta", "Ta", "Ta", "Ta", "Ta", "Ta", "Ta", "C", "C", "C", "C", "C", "C", "C", "C", "C", "C", "C", "C", "C", "C", "C", "C", "C", "C", "Ta", "Ta", "Ta", "Ta", "Ta", "Ta", "Ta", "Ta", "Ta", "Ta", "Ta", "Ta", "Ta", "Ta", "Ta", "Ta", "Ta", "Ta", "C", "C", "C", "C", "C", "C", "C", "C", "C", "C", "C", "C", "C", "C", "C", "C", "C", "C", "Ta", "Ta", "Ta", "Ta", "Ta", "Ta", "Ta", "Ta", "Ta", "Ta", "Ta", "Ta", "Ta", "Ta", "Ta", "Ta", "Ta", "Ta", "C", "C", "C", "C", "C", "C", "C", "C", "C", "C", "C", "C", "C", "C", "C", "C", "C", "C", "Ta", "Ta", "Ta", "Ta", "Ta", "Ta", "Ta", "Ta", "Ta", "Ta", "Ta", "Ta", "Ta", "Ta", "Ta", "Ta", "Ta", "Ta", "C", "C", "C", "C", "C", "C", "C", "C", "C", "C", "C", "C", "C", "C", "C", "C", "C", "C", "Ta", "Ta", "Ta", "Ta", "Ta", "Ta", "Ta", "Ta", "Ta", "Ta", "Ta", "Ta", "Ta", "Ta", "Ta", "Ta", "Ta", "Ta", "C", "C", "C", "C", "C", "C", "C", "C", "C", "C", "C", "C", "C", "C", "C", "C", "C", "C"], "positions_A": [[-10.429, 8.617, 19.825], [-8.788, 11.306, 20.09], [-8.304, 9.174, 19.241], [-5.519, 12.043, 18.993], [-7.83, 12.583, 18.748], [-6.312, 9.924, 18.477], [-10.352, 14.153, 20.161], [-8.695, 16.913, 20.164], [-8.219, 14.718, 19.526], [-5.496, 17.507, 18.833], [-7.782, 17.955, 18.617], [-6.14, 15.225, 18.607], [-4.908, 8.629, 19.33], [-3.349, 11.451, 19.43], [-2.706, 9.313, 18.832], [0.022, 12.132, 19.45], [-1.989, 12.84, 18.588], [-0.516, 10.046, 18.714], [-4.827, 14.147, 19.792], [-3.307, 17.059, 19.526], [-2.687, 14.907, 19.134], [0.108, 17.62, 19.408], [-1.88, 18.216, 18.511], [-0.375, 15.44, 18.801], [0.553, 8.752, 19.97], [2.134, 11.397, 19.933], [2.63, 9.256, 19.144], [5.327, 12.025, 19.44], [3.2, 12.709, 18.708], [4.72, 9.989, 18.605], [0.606, 14.267, 20.201], [2.265, 17.0, 20.048], [2.714, 14.819, 19.428], [5.4, 17.507, 19.259], [3.268, 18.082, 18.582], [4.898, 15.296, 18.689], [-2.736, 9.231, 15.866], [-0.946, 6.755, 15.923], [-7.174, 9.812, 15.927], [-5.372, 7.349, 15.855], [-3.595, 4.893, 15.852], [-1.833, 2.398, 15.944], [0.03, -0.037, 15.893], [-11.65, 10.416, 15.925], [-9.902, 7.982, 15.854], [-8.139, 5.566, 15.887], [-6.286, 3.131, 15.926], [-4.53, 0.631, 15.858], [-14.426, 8.597, 15.859], [-12.668, 6.158, 15.926], [-10.823, 3.694, 15.938], [-8.966, 1.25, 15.912], [-15.357, 4.281, 15.903], [-13.524, 1.816, 15.936], [-15.774, 2.129, 16.073], [-13.967, 10.72, 16.052], [-4.066, 2.762, 16.06], [-2.257, 0.268, 15.998], [-0.446, 8.873, 15.986], [-14.907, 6.438, 16.038], [-13.099, 3.992, 16.051], [-8.561, 3.404, 16.065], [-6.727, 0.945, 15.998], [-4.91, 9.52, 15.982], [-3.203, 7.046, 15.972], [-1.391, 4.589, 16.015], [-11.235, 1.535, 16.051], [-9.421, 10.136, 16.046], [-7.644, 7.702, 15.968], [-5.854, 5.252, 15.972], [-12.152, 8.284, 15.995], [-10.359, 5.856, 16.042], [-2.253, 0.307, 13.72], [-0.451, 8.903, 13.72], [-6.759, 0.921, 13.72], [-4.956, 9.517, 13.72], [-3.154, 7.061, 13.72], [-1.352, 4.605, 13.72], [-15.77, 2.149, 13.72], [-11.265, 1.535, 13.72], [-9.462, 10.131, 13.72], [-7.66, 7.675, 13.72], [-5.858, 5.219, 13.72], [-4.055, 2.763, 13.72], [-13.968, 10.745, 13.72], [-12.166, 8.289, 13.72], [-10.363, 5.833, 13.72], [-8.561, 3.377, 13.72], [-14.869, 6.447, 13.72], [-13.067, 3.991, 13.72], [-15.32, 4.298, 13.786], [-13.518, 1.842, 13.786], [-3.605, 4.912, 13.786], [-1.802, 2.456, 13.786], [0.0, 11.052, 13.786], [-14.419, 8.596, 13.786], [-12.616, 6.14, 13.786], [-8.11, 5.526, 13.786], [-6.308, 3.07, 13.786], [-4.506, 0.614, 13.786], [-2.704, 9.21, 13.786], [-0.901, 6.754, 13.786], [-10.814, 3.684, 13.786], [-9.012, 1.228, 13.786], [-7.209, 9.824, 13.786], [-5.407, 7.368, 13.786], [-11.715, 10.438, 13.786], [-9.913, 7.982, 13.786], [-1.802, 2.456, 11.532], [-16.221, 0.0, 11.532], [-6.308, 3.07, 11.532], [-4.506, 0.614, 11.532], [-2.704, 9.21, 11.532], [-0.901, 6.754, 11.532], [-15.32, 4.298, 11.532], [-10.814, 3.684, 11.532], [-9.012, 1.228, 11.532], [-7.209, 9.824, 11.532], [-5.407, 7.368, 11.532], [-3.605, 4.912, 11.532], [-13.518, 1.842, 11.532], [-11.715, 10.438, 11.532], [-9.913, 7.982, 11.532], [-8.11, 5.526, 11.532], [-14.419, 8.596, 11.532], [-12.616, 6.14, 11.532], [-14.869, 6.447, 11.528], [-13.067, 3.991, 11.528], [-3.154, 7.061, 11.528], [-1.352, 4.605, 11.528], [-15.77, 2.149, 11.528], [-13.968, 10.745, 11.528], [-12.166, 8.289, 11.528], [-7.66, 7.675, 11.528], [-5.858, 5.219, 11.528], [-4.055, 2.763, 11.528], [-2.253, 0.307, 11.528], [-0.451, 8.903, 11.528], [-10.363, 5.833, 11.528], [-8.561, 3.377, 11.528], [-6.759, 0.921, 11.528], [-4.956, 9.517, 11.528], [-11.265, 1.535, 11.528], [-9.462, 10.131, 11.528], [-1.352, 4.605, 9.355], [-15.77, 2.149, 9.355], [-5.858, 5.219, 9.355], [-4.055, 2.763, 9.355], [-2.253, 0.307, 9.355], [-0.451, 8.903, 9.355], [-14.869, 6.447, 9.355], [-10.363, 5.833, 9.355], [-8.561, 3.377, 9.355], [-6.759, 0.921, 9.355], [-4.956, 9.517, 9.355], [-3.154, 7.061, 9.355], [-13.067, 3.991, 9.355], [-11.265, 1.535, 9.355], [-9.462, 10.131, 9.355], [-7.66, 7.675, 9.355], [-13.968, 10.745, 9.355], [-12.166, 8.289, 9.355], [-14.419, 8.596, 9.275], [-12.616, 6.14, 9.275], [-2.704, 9.21, 9.275], [-0.901, 6.754, 9.275], [-15.32, 4.298, 9.275], [-13.518, 1.842, 9.275], [-11.715, 10.438, 9.275], [-7.209, 9.824, 9.275], [-5.407, 7.368, 9.275], [-3.605, 4.912, 9.275], [-1.802, 2.456, 9.275], [-16.221, 0.0, 9.275], [-9.913, 7.982, 9.275], [-8.11, 5.526, 9.275], [-6.308, 3.07, 9.275], [-4.506, 0.614, 9.275], [-10.814, 3.684, 9.275], [-9.012, 1.228, 9.275], [-0.901, 6.754, 7.214], [-15.32, 4.298, 7.214], [-5.407, 7.368, 7.214], [-3.605, 4.912, 7.214], [-1.802, 2.456, 7.214], [-16.221, 0.0, 7.214], [-14.419, 8.596, 7.214], [-9.913, 7.982, 7.214], [-8.11, 5.526, 7.214], [-6.308, 3.07, 7.214], [-4.506, 0.614, 7.214], [-2.704, 9.21, 7.214], [-12.616, 6.14, 7.214], [-10.814, 3.684, 7.214], [-9.012, 1.228, 7.214], [-7.209, 9.824, 7.214], [-13.518, 1.842, 7.214], [-11.715, 10.438, 7.214], [-13.968, 10.745, 7.0], [-12.166, 8.289, 7.0], [-2.253, 0.307, 7.0], [-0.451, 8.903, 7.0], [-14.869, 6.447, 7.0], [-13.067, 3.991, 7.0], [-11.265, 1.535, 7.0], [-6.759, 0.921, 7.0], [-4.956, 9.517, 7.0], [-3.154, 7.061, 7.0], [-1.352, 4.605, 7.0], [-15.77, 2.149, 7.0], [-9.462, 10.131, 7.0], [-7.66, 7.675, 7.0], [-5.858, 5.219, 7.0], [-4.055, 2.763, 7.0], [-10.363, 5.833, 7.0], [-8.561, 3.377, 7.0]]}, "structure_after_dft": {"cell_A": [[0.0, 11.052, 0.0], [-16.221, 0.0, 0.0], [0.0, 0.0, 27.201]], "symbols": ["S", "S", "Pd", "Pd", "S", "S", "S", "S", "Pd", "Pd", "S", "S", "S", "S", "Pd", "Pd", "S", "S", "S", "S", "Pd", "Pd", "S", "S", "S", "S", "Pd", "Pd", "S", "S", "S", "S", "Pd", "Pd", "S", "S", "Ta", "Ta", "Ta", "Ta", "Ta", "Ta", "Ta", "Ta", "Ta", "Ta", "Ta", "Ta", "Ta", "Ta", "Ta", "Ta", "Ta", "Ta", "C", "C", "C", "C", "C", "C", "C", "C", "C", "C", "C", "C", "C", "C", "C", "C", "C", "C", "Ta", "Ta", "Ta", "Ta", "Ta", "Ta", "Ta", "Ta", "Ta", "Ta", "Ta", "Ta", "Ta", "Ta", "Ta", "Ta", "Ta", "Ta", "C", "C", "C", "C", "C", "C", "C", "C", "C", "C", "C", "C", "C", "C", "C", "C", "C", "C", "Ta", "Ta", "Ta", "Ta", "Ta", "Ta", "Ta", "Ta", "Ta", "Ta", "Ta", "Ta", "Ta", "Ta", "Ta", "Ta", "Ta", "Ta", "C", "C", "C", "C", "C", "C", "C", "C", "C", "C", "C", "C", "C", "C", "C", "C", "C", "C", "Ta", "Ta", "Ta", "Ta", "Ta", "Ta", "Ta", "Ta", "Ta", "Ta", "Ta", "Ta", "Ta", "Ta", "Ta", "Ta", "Ta", "Ta", "C", "C", "C", "C", "C", "C", "C", "C", "C", "C", "C", "C", "C", "C", "C", "C", "C", "C", "Ta", "Ta", "Ta", "Ta", "Ta", "Ta", "Ta", "Ta", "Ta", "Ta", "Ta", "Ta", "Ta", "Ta", "Ta", "Ta", "Ta", "Ta", "C", "C", "C", "C", "C", "C", "C", "C", "C", "C", "C", "C", "C", "C", "C", "C", "C", "C"], "positions_A": [[-10.619, 8.636, 19.911], [-8.973, 11.329, 20.096], [-8.512, 9.186, 19.234], [-5.787, 12.086, 19.011], [-8.124, 12.589, 18.67], [-6.505, 9.914, 18.501], [-10.54, 14.196, 20.23], [-8.806, 16.922, 20.167], [-8.408, 14.728, 19.486], [-5.645, 17.483, 18.812], [-7.954, 17.901, 18.519], [-6.271, 15.194, 18.607], [-5.095, 8.616, 19.256], [-3.673, 11.475, 18.554], [-2.858, 9.312, 18.766], [-0.092, 12.18, 19.513], [-2.056, 12.894, 18.489], [-0.653, 10.135, 18.682], [-5.0, 14.15, 19.871], [-3.466, 17.017, 19.587], [-2.861, 14.901, 19.096], [0.005, 17.623, 19.34], [-2.062, 18.204, 18.615], [-0.447, 15.433, 18.759], [0.431, 8.767, 19.873], [2.036, 11.437, 19.95], [2.512, 9.303, 19.089], [5.145, 12.057, 19.46], [3.056, 12.745, 18.672], [4.617, 10.011, 18.592], [0.487, 14.32, 20.262], [2.178, 17.053, 20.03], [2.598, 14.857, 19.404], [5.284, 17.529, 19.27], [3.187, 18.104, 18.518], [4.798, 15.305, 18.667], [-2.708, 9.2, 15.913], [-0.924, 6.749, 15.937], [-7.183, 9.823, 15.954], [-5.382, 7.359, 15.911], [-3.596, 4.898, 15.896], [-1.802, 2.432, 15.95], [-0.001, -0.037, 15.937], [-11.647, 10.41, 15.956], [-9.899, 7.98, 15.887], [-8.141, 5.559, 15.933], [-6.288, 3.124, 15.959], [-4.495, 0.63, 15.969], [-14.436, 8.602, 15.9], [-12.675, 6.168, 15.949], [-10.84, 3.709, 15.969], [-8.978, 1.254, 15.969], [-15.364, 4.282, 15.944], [-13.527, 1.808, 15.976], [-15.773, 2.133, 16.073], [-13.974, 10.724, 16.064], [-4.066, 2.771, 16.056], [-2.222, 0.276, 15.962], [-0.458, 8.866, 16.019], [-14.905, 6.44, 16.043], [-13.098, 3.992, 16.046], [-8.565, 3.402, 16.064], [-6.73, 0.933, 16.011], [-4.929, 9.517, 15.986], [-3.201, 7.055, 15.985], [-1.382, 4.607, 16.028], [-11.246, 1.537, 16.054], [-9.434, 10.133, 16.068], [-7.635, 7.7, 15.992], [-5.856, 5.249, 15.984], [-12.162, 8.282, 16.008], [-10.368, 5.856, 16.048], [-2.253, 0.307, 13.797], [-0.451, 8.903, 13.797], [-6.759, 0.921, 13.797], [-4.956, 9.517, 13.797], [-3.154, 7.061, 13.797], [-1.352, 4.605, 13.797], [-15.77, 2.149, 13.797], [-11.265, 1.535, 13.797], [-9.462, 10.131, 13.797], [-7.66, 7.675, 13.797], [-5.858, 5.219, 13.797], [-4.055, 2.763, 13.797], [-13.968, 10.745, 13.797], [-12.166, 8.289, 13.797], [-10.363, 5.833, 13.797], [-8.561, 3.377, 13.797], [-14.869, 6.447, 13.797], [-13.067, 3.991, 13.797], [-15.32, 4.298, 13.79], [-13.518, 1.842, 13.79], [-3.605, 4.912, 13.79], [-1.802, 2.456, 13.79], [0.0, 11.052, 13.79], [-14.419, 8.596, 13.79], [-12.616, 6.14, 13.79], [-8.11, 5.526, 13.79], [-6.308, 3.07, 13.79], [-4.506, 0.614, 13.79], [-2.704, 9.21, 13.79], [-0.901, 6.754, 13.79], [-10.814, 3.684, 13.79], [-9.012, 1.228, 13.79], [-7.209, 9.824, 13.79], [-5.407, 7.368, 13.79], [-11.715, 10.438, 13.79], [-9.913, 7.982, 13.79], [-1.802, 2.456, 11.556], [-16.221, 0.0, 11.556], [-6.308, 3.07, 11.556], [-4.506, 0.614, 11.556], [-2.704, 9.21, 11.556], [-0.901, 6.754, 11.556], [-15.32, 4.298, 11.556], [-10.814, 3.684, 11.556], [-9.012, 1.228, 11.556], [-7.209, 9.824, 11.556], [-5.407, 7.368, 11.556], [-3.605, 4.912, 11.556], [-13.518, 1.842, 11.556], [-11.715, 10.438, 11.556], [-9.913, 7.982, 11.556], [-8.11, 5.526, 11.556], [-14.419, 8.596, 11.556], [-12.616, 6.14, 11.556], [-14.869, 6.447, 11.565], [-13.067, 3.991, 11.565], [-3.154, 7.061, 11.565], [-1.352, 4.605, 11.565], [-15.77, 2.149, 11.565], [-13.968, 10.745, 11.565], [-12.166, 8.289, 11.565], [-7.66, 7.675, 11.565], [-5.858, 5.219, 11.565], [-4.055, 2.763, 11.565], [-2.253, 0.307, 11.565], [-0.451, 8.903, 11.565], [-10.363, 5.833, 11.565], [-8.561, 3.377, 11.565], [-6.759, 0.921, 11.565], [-4.956, 9.517, 11.565], [-11.265, 1.535, 11.565], [-9.462, 10.131, 11.565], [-1.352, 4.605, 9.347], [-15.77, 2.149, 9.347], [-5.858, 5.219, 9.347], [-4.055, 2.763, 9.347], [-2.253, 0.307, 9.347], [-0.451, 8.903, 9.347], [-14.869, 6.447, 9.347], [-10.363, 5.833, 9.347], [-8.561, 3.377, 9.347], [-6.759, 0.921, 9.347], [-4.956, 9.517, 9.347], [-3.154, 7.061, 9.347], [-13.067, 3.991, 9.347], [-11.265, 1.535, 9.347], [-9.462, 10.131, 9.347], [-7.66, 7.675, 9.347], [-13.968, 10.745, 9.347], [-12.166, 8.289, 9.347], [-14.419, 8.596, 9.329], [-12.616, 6.14, 9.329], [-2.704, 9.21, 9.329], [-0.901, 6.754, 9.329], [-15.32, 4.298, 9.329], [-13.518, 1.842, 9.329], [-11.715, 10.438, 9.329], [-7.209, 9.824, 9.329], [-5.407, 7.368, 9.329], [-3.605, 4.912, 9.329], [-1.802, 2.456, 9.329], [-16.221, 0.0, 9.329], [-9.913, 7.982, 9.329], [-8.11, 5.526, 9.329], [-6.308, 3.07, 9.329], [-4.506, 0.614, 9.329], [-10.814, 3.684, 9.329], [-9.012, 1.228, 9.329], [-0.901, 6.754, 7.24], [-15.32, 4.298, 7.24], [-5.407, 7.368, 7.24], [-3.605, 4.912, 7.24], [-1.802, 2.456, 7.24], [-16.221, 0.0, 7.24], [-14.419, 8.596, 7.24], [-9.913, 7.982, 7.24], [-8.11, 5.526, 7.24], [-6.308, 3.07, 7.24], [-4.506, 0.614, 7.24], [-2.704, 9.21, 7.24], [-12.616, 6.14, 7.24], [-10.814, 3.684, 7.24], [-9.012, 1.228, 7.24], [-7.209, 9.824, 7.24], [-13.518, 1.842, 7.24], [-11.715, 10.438, 7.24], [-13.968, 10.745, 7.05], [-12.166, 8.289, 7.05], [-2.253, 0.307, 7.05], [-0.451, 8.903, 7.05], [-14.869, 6.447, 7.05], [-13.067, 3.991, 7.05], [-11.265, 1.535, 7.05], [-6.759, 0.921, 7.05], [-4.956, 9.517, 7.05], [-3.154, 7.061, 7.05], [-1.352, 4.605, 7.05], [-15.77, 2.149, 7.05], [-9.462, 10.131, 7.05], [-7.66, 7.675, 7.05], [-5.858, 5.219, 7.05], [-4.055, 2.763, 7.05], [-10.363, 5.833, 7.05], [-8.561, 3.377, 7.05]]}}], "notes_on_the_results": {"notes": ["the sheet is chemically bound, by over 1 J/m², so mixed states may lie in its gap, and the barriers only say where the free sheet's edges would lie"]}, "run_times": ["starting structure from the learned potential PET-MAD, 2 runs (180 to 216 atoms): 148 to 333 s each on 16 vCPUs (AMD EPYC).", "r²SCAN+rVV10 relaxation in our DFT code, 2 runs (180 to 216 atoms): 1,392 to 2,506 s each on 60 vCPUs (AMD EPYC).", "r²SCAN+rVV10 single point in our DFT code, 2 runs (180 to 216 atoms): 238 to 383 s each on 60 vCPUs (AMD EPYC, Intel Xeon).", "r²SCAN+rVV10 single points on the whole and its two parts in our DFT code, 2 runs (180 to 216 atoms): 550 to 828 s each on 60 vCPUs (AMD EPYC)."]}